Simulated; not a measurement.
{"material": "amorphous SiO₂/largely crystalline HfO₂ with an oxide layer of 50% Be and 50% V", "family": "dipole layers between amorphous silica and largely crystalline hafnia", "design": {"dopant": "V", "codopant": "Be", "share": 50}, "added_cations_1e14_per_cm2": {"Be": 3.63, "V": 3.63}, "method": "Learned potentials made this structure. NEP89 quenched the two films, and PET-MAD relaxed them, and then, with every mass set to 25 u, melted the middle of the stack at 5000 K, held it at 3200 K for 4.5 ps, cooled it to 1400 K in 9 ps and then to 100 K, and relaxed it. r²SCAN at 500 eV (PAW, Γ point, dipole correction) then relaxed it for up to 12 steps, towards 0.12 eV/Å. Atoms tagged 0 stayed where the potentials put them, and those tagged 2 moved as one body. The undoped stacks' and crystalline oxides' values were calculated beforehand in the DFT code, with the same PAW files. A threshold shift is the vacuum step of a blank, which is the same stack with a layer of HfO₂, less this stack's.", "check_against_measurements": "This method missed its check: for six elements, differences between mean shifts were 0.32 V off, where 0.25 was allowed and predicting no change gives 0.44. That supports a large change's direction, and not its size. The other quantities are unchecked. No measured shift was compared for Be. No measured shift was compared for V.", "limits": "There is no silicon channel, gate metal or fixed charge, and the layer was put at the interface by hand. The potentials have no explicit long-range electrostatics. PET-MAD's energies favour large dipoles more than r²SCAN's do, so it probably exaggerates differences between layers. The slab's free faces can set its gap. The melt's height is fixed by an assumed volume for each oxide, which the added thickness mostly repeats.", "note": "This is one small glass. Its step scatters from glass to glass by 0.6 to 1.2 V, depending on the layer, so only the mean of many is a prediction. A state's shares are as the DFT code divides it among the atoms, and another division would give other shares.", "zero_of_the_shifts": "The blank only adds HfO₂ to HfO₂, which should shift nothing, yet its vacuum step lies 0.26 ± 0.05 V from that of the stack with no layer, for an unknown cause. So the zero of these shifts is unsure by about that much, and those from the blank were mostly more negative than the measured ones.", "threshold_shift_of_all_cells_V": {"mean": 0.004, "standard_error": 0.084, "cells": 123, "mean_from_the_stack_with_no_layer": 0.261}, "r2SCAN": {"vacuum_step_hafnia_less_silica_eV": -2.471, "slab_gap_eV": 1.015, "highest_filled_state_shares": {"Si": 0.04, "O": 0.94, "Hf": 0.0, "V": 0.0, "Be": 0.02}, "lowest_empty_state_shares": {"Si": 0.0, "O": 0.26, "Hf": 0.03, "V": 0.7, "Be": 0.01}, "threshold_shift_V": 0.379, "largest_force_left_eV_per_angstrom": 0.097, "dopants": {"Be": {"effective_coordination_number": 3.04, "oxygen_bond_angstrom": 1.549, "share_of_its_oxygens_on_Si": 0.58, "share_of_its_oxygens_on_Hf": 0.33}, "V": {"effective_coordination_number": 4.01, "oxygen_bond_angstrom": 1.726, "share_of_its_oxygens_on_Si": 0.0, "share_of_its_oxygens_on_Hf": 0.81}}, "Si_O_Si_bridges": 43, "oxygens_on_one_Si": 10, "O_O_bonds": 0}, "structure_from_the_learned_potentials": {"cell_angstrom": [10.5, 10.5, 29.0], "elements": "Si O Si Si Si O O O O Si O O Si O O O O O Si O O Si O O Si Si O Si O Si O O O O Si O O Si O Si O O O Si Si O Si Si Si O Si O O O Si O O O O O O O O Si O O O O O Si O O O Hf Hf Hf Hf Hf Hf O Hf O Hf O O O O O Hf Hf O O O O Hf O O O Hf O O O O O Hf O O O O Hf Hf Hf Hf O O O O O O O O Hf O Hf O O O Hf O O O O Hf O O O O Hf O Hf O O Hf O V Be O V Be O O O O O V Be V O O O O O Be O O O", "tags": "1111011000111011111000110010011000100100011110010011110001100100001101111212212111112121222112222111121212112122121122111121122111221122222212221111111111111111111111", "positions_angstrom": [[4.7, 10.397, 12.357], [9.038, 10.263, 12.183], [8.728, 8.699, 11.865], [2.629, 7.857, 9.492], [8.864, 7.868, 6.511], [10.306, 2.091, 11.788], [9.279, 5.553, 16.123], [5.533, 2.681, 6.849], [7.373, 4.471, 6.209], [2.384, 2.802, 9.064], [3.48, 2.183, 14.363], [9.225, 4.201, 10.49], [5.001, 5.117, 11.97], [10.433, 10.126, 8.739], [3.377, 9.234, 9.161], [8.707, 1.158, 9.944], [7.905, 8.573, 10.5], [3.182, 1.792, 9.972], [7.331, 7.649, 9.319], [9.747, 3.645, 5.56], [7.304, 3.575, 8.653], [9.928, 2.061, 5.94], [7.744, 8.083, 13.011], [10.075, 7.823, 11.742], [4.35, 5.27, 8.968], [6.373, 3.944, 7.359], [2.088, 7.949, 11.026], [0.784, 9.171, 7.727], [3.167, 4.187, 8.849], [1.971, 5.094, 13.055], [0.852, 4.444, 12.077], [6.188, 0.344, 5.83], [8.029, 0.079, 7.675], [1.421, 7.861, 8.413], [0.11, 3.501, 11.026], [2.064, 2.247, 7.601], [4.922, 0.519, 8.182], [6.214, 2.422, 12.038], [10.311, 8.581, 6.59], [8.949, 4.845, 6.341], [3.718, 6.763, 9.048], [1.528, 6.644, 13.196], [5.266, 9.034, 12.868], [8.402, 4.684, 9.193], [4.887, 9.705, 9.208], [1.906, 10.106, 7.044], [2.13, 1.106, 6.468], [8.943, 1.266, 11.548], [5.07, 1.144, 6.682], [5.334, 5.141, 7.7], [2.85, 0.719, 14.333], [0.954, 9.068, 13.479], [4.943, 10.466, 10.672], [7.565, 6.056, 9.619], [7.746, 10.481, 6.069], [3.649, 1.097, 5.884], [9.071, 6.394, 5.836], [5.115, 5.026, 10.352], [5.798, 3.859, 12.653], [9.815, 1.931, 7.569], [0.899, 1.515, 5.469], [5.528, 1.186, 12.857], [9.45, 4.824, 7.898], [9.256, 0.728, 8.508], [8.181, 7.773, 7.996], [7.981, 8.925, 5.63], [3.416, 4.964, 12.343], [7.803, 2.136, 12.26], [8.751, 1.072, 5.352], [1.093, 7.907, 12.329], [5.911, 8.458, 9.028], [0.955, 3.186, 9.712], [5.834, 9.48, 18.561], [7.254, 9.082, 23.218], [4.883, 9.59, 16.609], [9.004, 6.498, 22.12], [5.501, 1.246, 22.117], [3.962, 5.153, 19.479], [5.501, 6.496, 22.121], [3.295, 5.901, 17.776], [7.148, 5.6, 19.194], [3.509, 10.146, 15.348], [7.388, 10.333, 19.475], [6.32, 5.278, 17.266], [2.0, 10.377, 23.588], [3.586, 8.704, 17.918], [0.256, 5.089, 21.64], [9.144, 9.282, 18.604], [0.253, 9.085, 23.219], [2.001, 6.496, 22.124], [0.249, 10.339, 21.635], [9.066, 8.305, 15.33], [1.989, 6.107, 19.953], [3.75, 10.334, 21.633], [0.253, 3.832, 23.221], [7.253, 2.359, 21.829], [2.0, 2.683, 23.645], [5.436, 6.468, 19.974], [2.051, 7.457, 18.148], [4.728, 5.249, 15.042], [8.965, 6.202, 20.087], [9.004, 7.934, 23.646], [5.542, 0.941, 20.052], [5.501, 10.375, 23.59], [5.348, 2.334, 18.419], [0.253, 7.615, 21.829], [0.79, 0.972, 17.78], [7.233, 6.366, 14.877], [9.0, 10.375, 23.594], [3.518, 3.703, 15.524], [9.003, 1.247, 22.119], [3.753, 9.082, 23.218], [0.223, 10.356, 19.392], [2.002, 7.936, 23.648], [0.815, 8.558, 16.739], [5.778, 4.004, 19.426], [7.254, 10.332, 21.634], [3.751, 7.608, 21.832], [7.627, 7.177, 18.06], [3.903, 0.814, 17.991], [2.191, 2.752, 16.861], [3.782, 10.04, 19.47], [0.252, 2.367, 21.826], [0.19, 9.615, 15.181], [0.876, 3.312, 19.186], [7.253, 7.609, 21.83], [8.999, 5.125, 23.591], [9.284, 7.578, 17.23], [9.081, 0.938, 20.034], [0.245, 6.446, 18.068], [5.502, 2.683, 23.643], [3.748, 5.082, 21.638], [0.056, 5.14, 19.554], [3.467, 3.162, 19.096], [7.25, 5.083, 21.635], [3.751, 2.36, 21.83], [5.5, 5.124, 23.593], [3.751, 3.831, 23.221], [9.004, 2.683, 23.647], [1.999, 1.248, 22.116], [5.801, 2.36, 10.51], [5.502, 7.934, 23.644], [7.252, 3.831, 23.219], [2.002, 5.126, 23.6], [2.023, 2.278, 18.557], [8.068, 7.556, 14.412], [1.97, 4.508, 14.542], [8.996, 4.017, 16.656], [0.916, 1.861, 16.33], [5.006, 2.924, 16.66], [9.159, 0.478, 15.846], [5.651, 6.483, 12.4], [7.273, 1.324, 18.006], [8.846, 4.272, 18.422], [5.886, 6.162, 15.866], [6.118, 7.823, 12.739], [7.701, 1.225, 16.254], [2.098, 0.992, 19.944], [5.325, 7.793, 16.02], [1.285, 0.889, 15.003], [1.755, 8.962, 19.548], [6.436, 0.254, 15.738], [4.633, 1.557, 10.113], [10.299, 3.057, 16.342], [7.743, 2.918, 15.845], [3.141, 0.146, 12.824]]}, "structure_after_r2SCAN": {"cell_angstrom": [10.5, 10.5, 29.0], "elements": "Si O Si Si Si O O O O Si O O Si O O O O O Si O O Si O O Si Si O Si O Si O O O O Si O O Si O Si O O O Si Si O Si Si Si O Si O O O Si O O O O O O O O Si O O O O O Si O O O Hf Hf Hf Hf Hf Hf O Hf O Hf O O O O O Hf Hf O O O O Hf O O O Hf O O O O O Hf O O O O Hf Hf Hf Hf O O O O O O O O Hf O Hf O O O Hf O O O O Hf O O O O Hf O Hf O O Hf O V Be O V Be O O O O O V Be V O O O O O Be O O O", "tags": "1111011000111011111000110010011000100100011110010011110001100100001101111212212111112121222112222111121212112122121122111121122111221122222212221111111111111111111111", "positions_angstrom": [[4.855, 10.332, 12.305], [9.072, 10.281, 12.161], [8.79, 8.717, 11.85], [2.642, 7.855, 9.467], [8.864, 7.868, 6.511], [10.355, 2.09, 11.786], [9.71, 5.369, 16.069], [5.533, 2.681, 6.849], [7.373, 4.471, 6.209], [2.384, 2.802, 9.064], [3.725, 2.137, 14.383], [9.269, 4.224, 10.504], [5.089, 5.118, 11.95], [10.433, 10.126, 8.739], [3.388, 9.236, 9.158], [8.72, 1.177, 9.941], [7.917, 8.545, 10.523], [3.193, 1.796, 9.972], [7.344, 7.634, 9.321], [9.747, 3.645, 5.56], [7.304, 3.575, 8.653], [9.928, 2.061, 5.94], [7.89, 8.081, 13.057], [10.144, 7.854, 11.713], [4.35, 5.27, 8.968], [6.373, 3.944, 7.359], [2.158, 7.878, 11.017], [0.784, 9.171, 7.727], [3.167, 4.187, 8.849], [2.074, 5.089, 13.074], [0.962, 4.378, 12.126], [6.188, 0.344, 5.83], [8.029, 0.079, 7.675], [1.421, 7.861, 8.413], [0.153, 3.511, 11.044], [2.064, 2.247, 7.601], [4.922, 0.519, 8.182], [6.27, 2.394, 12.001], [10.311, 8.581, 6.59], [8.949, 4.845, 6.341], [3.718, 6.763, 9.048], [1.507, 6.605, 13.217], [5.412, 8.96, 12.797], [8.42, 4.674, 9.196], [4.905, 9.689, 9.18], [1.906, 10.106, 7.044], [2.13, 1.106, 6.468], [8.985, 1.287, 11.533], [5.07, 1.144, 6.682], [5.334, 5.141, 7.7], [3.161, 0.644, 14.339], [1.135, 9.066, 13.396], [4.998, 10.44, 10.64], [7.589, 6.048, 9.628], [7.746, 10.481, 6.069], [3.649, 1.097, 5.884], [9.071, 6.394, 5.836], [5.151, 5.033, 10.335], [5.786, 3.802, 12.629], [9.815, 1.931, 7.569], [0.899, 1.515, 5.469], [5.689, 1.107, 12.827], [9.45, 4.824, 7.898], [9.256, 0.728, 8.508], [8.181, 7.773, 7.996], [7.981, 8.925, 5.63], [3.502, 5.09, 12.333], [7.866, 2.192, 12.232], [8.751, 1.072, 5.352], [1.161, 7.864, 12.294], [5.922, 8.437, 9.028], [0.97, 3.207, 9.716], [6.303, 9.332, 18.35], [7.715, 8.805, 23.124], [5.308, 9.368, 16.457], [9.465, 6.221, 22.025], [5.962, 0.97, 22.022], [4.401, 4.905, 19.381], [5.963, 6.219, 22.026], [3.727, 5.61, 17.647], [7.604, 5.378, 19.077], [3.906, 10.051, 15.279], [7.837, 10.109, 19.35], [6.94, 5.027, 17.09], [2.462, 10.1, 23.493], [4.056, 8.458, 17.789], [0.718, 4.813, 21.546], [9.596, 9.054, 18.518], [0.714, 8.808, 23.125], [2.463, 6.22, 22.029], [0.71, 10.062, 21.54], [9.429, 8.103, 15.272], [2.453, 5.864, 19.853], [4.211, 10.057, 21.538], [0.714, 3.556, 23.126], [7.714, 2.083, 21.734], [2.461, 2.406, 23.55], [5.877, 6.222, 19.87], [2.494, 7.223, 18.022], [5.134, 5.121, 14.989], [9.424, 5.947, 19.998], [9.465, 7.657, 23.552], [5.98, 0.687, 19.951], [5.963, 10.098, 23.495], [5.748, 2.111, 18.296], [0.714, 7.338, 21.734], [1.216, 0.753, 17.727], [7.714, 6.077, 14.676], [9.461, 10.099, 23.499], [3.81, 3.68, 15.512], [9.465, 0.97, 22.024], [4.214, 8.806, 23.123], [0.666, 10.097, 19.315], [2.463, 7.66, 23.553], [1.227, 8.336, 16.664], [6.216, 3.788, 19.268], [7.715, 10.056, 21.539], [4.213, 7.332, 21.737], [8.075, 6.992, 18.019], [4.283, 0.614, 17.903], [2.546, 2.605, 16.842], [4.217, 9.814, 19.351], [0.713, 2.09, 21.732], [0.524, 9.466, 15.169], [1.302, 3.054, 19.177], [7.714, 7.332, 21.735], [9.46, 4.848, 23.496], [9.727, 7.325, 17.134], [9.528, 0.69, 19.937], [0.7, 6.21, 17.989], [5.964, 2.406, 23.549], [4.21, 4.805, 21.543], [0.517, 4.9, 19.464], [3.892, 2.911, 19.08], [7.711, 4.806, 21.541], [4.212, 2.083, 21.735], [5.961, 4.847, 23.499], [4.212, 3.554, 23.126], [9.465, 2.407, 23.552], [2.461, 0.972, 22.021], [5.828, 2.324, 10.485], [5.964, 7.657, 23.549], [7.714, 3.554, 23.124], [2.463, 4.849, 23.505], [2.451, 2.044, 18.502], [8.408, 7.404, 14.325], [2.24, 4.518, 14.567], [9.362, 3.836, 16.587], [1.283, 1.682, 16.318], [5.3, 2.84, 16.622], [9.509, 0.302, 15.801], [5.859, 6.413, 12.409], [7.711, 1.158, 17.912], [9.277, 4.033, 18.351], [6.409, 5.94, 15.722], [6.296, 7.769, 12.733], [8.061, 1.088, 16.156], [2.544, 0.722, 19.874], [5.926, 7.614, 15.87], [1.625, 0.737, 15.036], [2.215, 8.702, 19.432], [6.779, 0.148, 15.64], [4.645, 1.537, 10.088], [10.646, 2.842, 16.307], [8.095, 2.771, 15.742], [3.317, 0.099, 12.812]]}, "run_times": ["melt and quench of 2 cells with the learned potential PET-MAD, 64 runs (166 atoms): 1,975 to 5,824 s each on 4 vCPUs (AMD EPYC, Intel Xeon).", "r²SCAN relaxation, 127 runs (166 atoms): 112 to 1,187 s each on 16 vCPUs (AMD EPYC, Intel Xeon).", "HSE06 single point, 4 runs (166 atoms): 580 to 856 s each on 16 vCPUs (AMD EPYC, Intel Xeon)."]}